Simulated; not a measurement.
{"material": "amorphous SiO₂/largely crystalline HfO₂ with an oxide layer of 75% Ti and 25% Mo", "family": "dipole layers between amorphous silica and largely crystalline hafnia", "design": {"dopant": "Ti", "codopant": "Mo", "share": 25}, "added_cations_1e14_per_cm2": {"Mo": 1.81, "Ti": 5.44}, "method": "Learned potentials made this structure. NEP89 quenched the two films, and PET-MAD relaxed them, and then, with every mass set to 25 u, melted the middle of the stack at 5000 K, held it at 3200 K for 4.5 ps, cooled it to 1400 K in 9 ps and then to 100 K, and relaxed it. r²SCAN at 500 eV (PAW, Γ point, dipole correction) then relaxed it for up to 12 steps, towards 0.12 eV/Å. Atoms tagged 0 stayed where the potentials put them, and those tagged 2 moved as one body. The undoped stacks' and crystalline oxides' values were calculated beforehand in the DFT code, with the same PAW files. A threshold shift is the vacuum step of a blank, which is the same stack with a layer of HfO₂, less this stack's.", "check_against_measurements": "This method missed its check: for six elements, differences between mean shifts were 0.32 V off, where 0.25 was allowed and predicting no change gives 0.44. That supports a large change's direction, and not its size. The other quantities are unchecked. No measured shift was compared for Mo. Measured with Ti alone, in other stacks: about +0.25 V for 1 nm of its oxide (Maeng et al., Applied Physics Letters 96, 082905, 2010).", "limits": "There is no silicon channel, gate metal or fixed charge, and the layer was put at the interface by hand. The potentials have no explicit long-range electrostatics. PET-MAD's energies favour large dipoles more than r²SCAN's do, so it probably exaggerates differences between layers. The slab's free faces can set its gap. The melt's height is fixed by an assumed volume for each oxide, which the added thickness mostly repeats.", "note": "This is one small glass. Its step scatters from glass to glass by 0.6 to 1.2 V, depending on the layer, so only the mean of many is a prediction. A state's shares are as the DFT code divides it among the atoms, and another division would give other shares.", "zero_of_the_shifts": "The blank only adds HfO₂ to HfO₂, which should shift nothing, yet its vacuum step lies 0.26 ± 0.05 V from that of the stack with no layer, for an unknown cause. So the zero of these shifts is unsure by about that much, and those from the blank were mostly more negative than the measured ones. This layer's mean shift is negative from the blank and positive from the stack with no layer, so the calculation doesn't show which way it moves a threshold.", "threshold_shift_of_all_cells_V": {"mean": -0.128, "standard_error": 0.061, "cells": 125, "mean_from_the_stack_with_no_layer": 0.131}, "r2SCAN": {"vacuum_step_hafnia_less_silica_eV": -0.236, "slab_gap_eV": 1.796, "highest_filled_state_shares": {"O": 0.95, "Si": 0.0, "Hf": 0.05, "Mo": 0.0, "Ti": 0.0}, "lowest_empty_state_shares": {"O": 0.36, "Si": 0.01, "Hf": 0.01, "Mo": 0.56, "Ti": 0.06}, "threshold_shift_V": -1.39, "largest_force_left_eV_per_angstrom": 0.087, "dopants": {"Mo": {"effective_coordination_number": 4.03, "oxygen_bond_angstrom": 1.786, "share_of_its_oxygens_on_Si": 0.11, "share_of_its_oxygens_on_Hf": 0.56}, "Ti": {"effective_coordination_number": 4.25, "oxygen_bond_angstrom": 1.874, "share_of_its_oxygens_on_Si": 0.28, "share_of_its_oxygens_on_Hf": 0.64}}, "Si_O_Si_bridges": 43, "oxygens_on_one_Si": 10, "O_O_bonds": 0}, "structure_from_the_learned_potentials": {"cell_angstrom": [10.5, 10.5, 30.0], "elements": "O O O Si O Si Si Si O O O O O O Si O Si Si O O O O O O Si O Si O O Si Si Si O Si O O O Si Si O O O O O O O O Si O O O Si O Si O O O O O O Si O Si O Si O Si O Si O Si O O O O O O O Hf O O O O O O Hf Hf Hf O Hf O Hf O O Hf O O O O O O O O O O Hf O O Hf O O O O Hf O Hf Hf O O O O Hf O Hf O O Hf O O O Hf Hf O O Hf Hf Hf Hf O Hf Hf O O Hf Mo O O Mo O O O O O O Ti O O Ti Ti Ti O O O O O O O Ti Ti O", "tags": "10100011111111100111100011000101010111110011101110101110000000100111000011211211212212221111122212121121122211221111222221211221111121222221222111111111111111111111111111", "positions_angstrom": [[5.407, 9.097, 15.833], [4.009, 0.845, 6.041], [2.012, 9.425, 11.854], [4.506, 9.771, 6.156], [3.148, 3.468, 6.508], [2.521, 4.906, 7.105], [3.352, 4.957, 10.062], [9.133, 2.982, 9.536], [5.283, 0.17, 12.528], [9.952, 5.93, 11.118], [9.349, 2.489, 12.665], [5.54, 2.423, 18.938], [2.084, 5.569, 10.818], [8.578, 7.434, 12.703], [5.397, 1.816, 12.475], [4.399, 2.02, 8.401], [7.486, 9.611, 6.347], [4.066, 2.069, 10.001], [4.17, 2.372, 13.34], [3.258, 0.835, 10.692], [10.42, 1.559, 14.787], [7.993, 0.663, 6.206], [10.472, 0.589, 6.591], [8.596, 8.468, 5.933], [6.026, 9.559, 11.625], [7.293, 6.264, 10.694], [9.773, 7.464, 6.489], [3.448, 8.718, 5.445], [9.188, 4.302, 8.618], [2.413, 0.492, 12.04], [3.411, 1.947, 7.104], [8.469, 6.099, 11.778], [0.634, 7.739, 5.6], [0.295, 2.825, 12.009], [2.069, 1.305, 7.762], [5.558, 7.987, 11.713], [4.557, 6.506, 15.884], [8.908, 8.936, 12.143], [0.943, 6.608, 11.179], [7.913, 3.096, 10.595], [2.666, 6.396, 6.397], [0.243, 10.16, 8.986], [9.313, 8.763, 10.578], [3.191, 3.385, 10.32], [1.226, 1.553, 12.125], [9.349, 5.873, 6.416], [5.865, 9.9, 10.046], [4.193, 8.064, 15.711], [1.108, 7.777, 10.1], [8.902, 1.745, 8.484], [5.399, 2.213, 10.896], [9.834, 4.478, 7.13], [4.694, 5.61, 10.717], [7.982, 3.201, 12.22], [0.012, 3.0, 10.408], [1.863, 9.152, 7.285], [10.144, 7.732, 8.066], [6.03, 9.548, 5.574], [9.42, 3.087, 6.325], [0.948, 4.583, 7.279], [9.185, 1.55, 6.884], [3.348, 5.159, 8.462], [5.771, 6.801, 10.587], [7.209, 9.273, 7.91], [2.166, 7.961, 6.171], [6.796, 2.452, 13.0], [10.425, 8.626, 9.401], [8.076, 4.783, 12.641], [1.078, 0.036, 7.646], [4.611, 9.432, 7.754], [5.838, 8.989, 8.708], [5.655, 7.423, 9.097], [8.036, 7.938, 20.289], [9.061, 6.131, 17.603], [1.673, 4.177, 24.503], [5.985, 4.072, 20.918], [2.964, 7.657, 20.475], [4.112, 0.668, 24.553], [6.382, 2.694, 17.117], [3.121, 5.567, 18.502], [1.708, 2.43, 22.546], [2.716, 3.234, 15.761], [1.672, 0.677, 24.499], [6.924, 7.671, 24.504], [0.12, 2.161, 18.967], [5.549, 4.171, 23.03], [0.301, 4.173, 23.027], [8.218, 5.92, 24.127], [0.528, 5.948, 19.014], [4.604, 4.272, 19.312], [5.75, 0.558, 20.941], [3.338, 5.146, 16.589], [2.572, 0.739, 16.307], [4.114, 4.17, 24.554], [5.549, 0.669, 23.031], [9.362, 0.673, 24.555], [2.71, 10.343, 18.912], [1.71, 9.421, 22.545], [0.774, 8.8, 18.645], [9.365, 4.172, 24.553], [1.885, 5.755, 15.22], [5.73, 7.778, 20.971], [9.681, 2.424, 22.737], [2.578, 2.779, 18.58], [0.434, 4.026, 20.756], [8.216, 9.42, 24.129], [9.686, 9.425, 22.74], [4.432, 2.42, 22.74], [7.021, 9.376, 16.953], [3.097, 4.187, 20.705], [6.959, 5.922, 22.544], [9.684, 5.922, 22.734], [8.571, 5.483, 19.975], [2.034, 5.956, 20.346], [6.156, 9.324, 18.711], [9.092, 0.762, 18.465], [8.214, 2.422, 24.13], [4.434, 9.419, 22.737], [6.96, 9.416, 22.546], [6.924, 4.174, 24.5], [1.674, 7.67, 24.497], [1.317, 2.315, 17.112], [1.71, 5.918, 22.541], [9.829, 4.224, 18.932], [0.98, 9.162, 15.19], [4.434, 5.919, 22.737], [0.298, 0.675, 23.03], [9.594, 5.832, 14.769], [0.941, 0.639, 20.927], [0.155, 0.43, 17.016], [6.882, 2.147, 20.436], [1.684, 2.472, 20.384], [9.366, 7.67, 24.55], [8.792, 9.157, 18.04], [0.301, 7.671, 23.025], [5.552, 7.669, 23.03], [2.965, 5.919, 24.126], [2.964, 2.421, 24.128], [4.114, 7.669, 24.554], [9.695, 7.562, 19.201], [2.966, 9.418, 24.128], [6.958, 2.42, 22.547], [6.921, 0.67, 24.5], [1.811, 9.255, 20.398], [10.099, 10.396, 14.943], [0.869, 4.083, 12.889], [8.133, 2.843, 18.78], [8.319, 5.84, 16.049], [2.755, 0.273, 13.671], [7.439, 4.291, 16.147], [8.18, 0.494, 20.19], [0.357, 7.742, 20.904], [5.218, 1.753, 15.814], [8.466, 9.976, 15.359], [2.049, 8.89, 13.608], [1.146, 7.05, 12.784], [3.045, 8.419, 16.811], [1.972, 9.747, 17.413], [0.761, 5.555, 13.964], [6.646, 9.299, 20.449], [7.546, 9.766, 12.132], [7.397, 7.303, 15.938], [4.92, 4.104, 17.21], [5.91, 5.827, 19.129], [0.072, 3.867, 17.063], [3.536, 8.178, 14.193], [9.977, 9.696, 13.124], [3.598, 1.737, 15.053], [6.967, 6.214, 20.491], [7.462, 0.878, 17.233]]}, "structure_after_r2SCAN": {"cell_angstrom": [10.5, 10.5, 30.0], "elements": "O O O Si O Si Si Si O O O O O O Si O Si Si O O O O O O Si O Si O O Si Si Si O Si O O O Si Si O O O O O O O O Si O O O Si O Si O O O O O O Si O Si O Si O Si O Si O Si O O O O O O O Hf O O O O O O Hf Hf Hf O Hf O Hf O O Hf O O O O O O O O O O Hf O O Hf O O O O Hf O Hf Hf O O O O Hf O Hf O O Hf O O O Hf Hf O O Hf Hf Hf Hf O Hf Hf O O Hf Mo O O Mo O O O O O O Ti O O Ti Ti Ti O O O O O O O Ti Ti O", "tags": "10100011111111100111100011000101010111110011101110101110000000100111000011211211212212221111122212121121122211221111222221211221111121222221222111111111111111111111111111", "positions_angstrom": [[5.533, 8.445, 15.608], [4.009, 0.845, 6.041], [2.202, 9.155, 11.692], [4.506, 9.771, 6.156], [3.148, 3.468, 6.508], [2.521, 4.906, 7.105], [3.336, 4.896, 10.048], [9.144, 2.967, 9.53], [5.294, 0.057, 12.52], [9.892, 5.738, 11.109], [9.386, 2.362, 12.649], [5.562, 1.607, 18.714], [1.991, 5.447, 10.688], [8.568, 7.296, 12.658], [5.403, 1.698, 12.489], [4.399, 2.02, 8.401], [7.486, 9.611, 6.347], [4.081, 2.009, 10.005], [4.164, 2.188, 13.366], [3.274, 0.742, 10.63], [10.44, 1.105, 14.809], [7.993, 0.663, 6.206], [10.472, 0.589, 6.591], [8.596, 8.468, 5.933], [6.079, 9.476, 11.634], [7.249, 6.12, 10.676], [9.773, 7.464, 6.489], [3.448, 8.718, 5.445], [9.188, 4.302, 8.618], [2.433, 0.242, 11.932], [3.411, 1.947, 7.104], [8.414, 5.947, 11.774], [0.634, 7.739, 5.6], [0.333, 2.567, 11.942], [2.069, 1.305, 7.762], [5.607, 7.913, 11.705], [4.634, 5.884, 15.637], [8.907, 8.794, 12.098], [0.86, 6.452, 11.127], [7.94, 3.051, 10.604], [2.666, 6.396, 6.397], [0.243, 10.16, 8.986], [9.195, 8.708, 10.496], [3.216, 3.327, 10.328], [1.156, 1.209, 12.012], [9.349, 5.873, 6.416], [5.92, 9.864, 10.063], [4.291, 7.449, 15.492], [0.981, 7.692, 10.128], [8.902, 1.745, 8.484], [5.402, 2.13, 10.914], [9.834, 4.478, 7.13], [4.636, 5.6, 10.714], [8.004, 3.072, 12.233], [0.036, 2.857, 10.362], [1.863, 9.152, 7.285], [10.144, 7.732, 8.066], [6.03, 9.548, 5.574], [9.42, 3.087, 6.325], [0.948, 4.583, 7.279], [9.185, 1.55, 6.884], [3.348, 5.159, 8.462], [5.762, 6.745, 10.567], [7.209, 9.273, 7.91], [2.166, 7.961, 6.171], [6.824, 2.299, 12.994], [10.381, 8.619, 9.4], [8.022, 4.652, 12.673], [1.078, 0.036, 7.646], [4.611, 9.432, 7.754], [5.838, 8.989, 8.708], [5.655, 7.423, 9.097], [8.047, 7.091, 20.057], [9.012, 5.411, 17.523], [1.673, 3.318, 24.333], [5.922, 3.178, 20.747], [2.979, 6.826, 20.329], [4.112, -0.191, 24.383], [6.453, 1.956, 16.944], [3.143, 4.794, 18.34], [1.708, 1.571, 22.376], [2.688, 2.656, 15.685], [1.672, -0.182, 24.33], [6.925, 6.812, 24.334], [0.16, 1.394, 18.811], [5.55, 3.312, 22.86], [0.302, 3.314, 22.858], [8.218, 5.061, 23.958], [0.521, 5.161, 18.874], [4.573, 3.409, 19.134], [5.738, -0.291, 20.752], [3.462, 4.517, 16.431], [2.64, 0.13, 16.189], [4.115, 3.311, 24.384], [5.55, -0.19, 22.861], [9.363, -0.186, 24.386], [2.785, 9.61, 18.814], [1.71, 8.562, 22.376], [0.871, 8.039, 18.446], [9.366, 3.313, 24.383], [1.991, 5.27, 15.138], [5.745, 6.944, 20.787], [9.681, 1.565, 22.568], [2.61, 2.018, 18.437], [0.458, 3.204, 20.61], [8.216, 8.56, 23.959], [9.686, 8.566, 22.57], [4.433, 1.56, 22.57], [7.115, 8.639, 16.78], [3.098, 3.366, 20.556], [6.96, 5.063, 22.374], [9.684, 5.063, 22.564], [8.542, 4.592, 19.872], [2.041, 5.132, 20.199], [6.216, 8.509, 18.508], [9.128, 0.008, 18.366], [8.215, 1.562, 23.96], [4.435, 8.56, 22.568], [6.961, 8.557, 22.377], [6.925, 3.315, 24.33], [1.674, 6.811, 24.327], [1.31, 1.658, 16.954], [1.711, 5.059, 22.371], [9.821, 3.44, 18.836], [1.109, 8.652, 14.974], [4.435, 5.06, 22.567], [0.299, -0.184, 22.86], [9.728, 5.262, 14.694], [0.915, -0.202, 20.739], [0.231, -0.295, 16.876], [6.854, 1.314, 20.267], [1.702, 1.641, 20.227], [9.366, 6.811, 24.38], [8.874, 8.42, 17.873], [0.302, 6.812, 22.855], [5.553, 6.81, 22.86], [2.966, 5.06, 23.956], [2.965, 1.562, 23.959], [4.115, 6.81, 24.384], [9.76, 6.83, 19.019], [2.966, 8.559, 23.958], [6.958, 1.561, 22.378], [6.922, -0.189, 24.33], [1.861, 8.44, 20.248], [10.211, 9.902, 14.878], [1.045, 3.778, 12.763], [8.158, 2.024, 18.668], [8.395, 5.119, 15.918], [2.782, -0.018, 13.551], [7.527, 3.558, 15.974], [8.18, -0.329, 20.037], [0.375, 6.962, 20.725], [5.301, 1.063, 15.608], [8.611, 9.328, 15.22], [2.178, 8.513, 13.427], [1.16, 6.803, 12.727], [3.159, 7.799, 16.61], [2.07, 9.078, 17.288], [0.885, 5.211, 13.865], [6.652, 8.461, 20.268], [7.581, 9.677, 12.195], [7.456, 6.564, 15.766], [4.978, 3.368, 17.016], [5.906, 4.963, 18.979], [-0.002, 3.149, 16.94], [3.627, 7.708, 13.988], [10.11, 9.435, 12.979], [3.636, 1.206, 14.961], [6.966, 5.381, 20.324], [7.516, 0.128, 17.088]]}, "run_times": ["melt and quench of 2 cells with the learned potential PET-MAD, 64 runs (170 atoms): 2,052 to 5,872 s each on 4 vCPUs (AMD EPYC, Intel Xeon).", "r²SCAN relaxation, 127 runs (170 atoms): 117 to 719 s each on 16 vCPUs (AMD EPYC, Intel Xeon).", "HSE06 single point, 4 runs (170 atoms): 478 to 1,026 s each on 16 vCPUs (AMD EPYC, Intel Xeon)."]}